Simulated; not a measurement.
{"formula": "CrRhCl6", "space_group": "C2", "property": "Bader charges", "method": {"name": "r²SCAN+U+rVV10 (U = 1 eV on Cr), with Bader's analysis of the density", "program": "our DFT code", "known_error": "In our tests on over 100 crystals, our DFT code's and VASP's mean charges of an element differed by 0.01 e in the median, and by about 0.3 e at most, in perchlorates, where our DFT code's match a calculation with all the electrons."}, "notes": ["A Bader charge is not an oxidation state: in a salt it's usually smaller, and in an alloy it also counts how the atoms share the space.", "Our own script averages the atoms' charges, and gives any maximum of the density on a bond between two like atoms of a non-metal or metalloid to those atoms.", "The remaining notes are on the crystal's structure and ground state.", "In our tests on five chlorides and bromides, the gap in r²SCAN with a U was up to 1.5 eV too narrow.", "r²SCAN+U+rVV10 can choose the wrong magnetic order, or give one to a crystal that really has none."], "caution": "The crystal's structure or ground state is in some doubt; see the notes after the results.", "values": {"mean_charges_e": {"Cr": 1.65, "Rh": 1.01, "Cl": -0.44}, "mean_basin_volumes_Å3": {"Cr": 9.0, "Rh": 13.1, "Cl": 25.6}}, "structure": {"cell": {"a": 5.947, "b": 10.295, "c": 6.054, "beta": 108.37}, "sites": [["Cr", "2a", 0, 0, 0], ["Rh", "2a", 0, 0.3332, 0], ["Cl", "4c", 0.2236, 0.167, 0.2335], ["Cl", "4c", 0.2516, 0.9914, 0.7685], ["Cl", "4c", 0.2503, 0.3414, 0.7686]], "relaxed_in": "r²SCAN+U+rVV10 (U = 1 eV on Cr)", "starting_structure": "a calculated one from the Open Quantum Materials Database"}, "ground_state": {"method": "r²SCAN+U+rVV10", "program": "our DFT code", "energy_above_hull_meV_per_atom": 4, "magnetic_order": "ferromagnetic", "kind_of_order_is_decided_in_this_method": false}, "notes_on_the_results": {"notes": ["The remaining notes are on the crystal's structure and ground state.", "The magnetic order is undecided, since the lowest states are too close to rank with confidence."]}, "run_times": {"this_property": ["Our DFT code, r²SCAN+U+rVV10 single point with Bader charges (8 atoms, 240 k-points, spin-polarised): 26 s on 16 vCPUs (Intel Xeon)."]}}